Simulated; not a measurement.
{"formula": "Bi3InSn2Se8", "space_group": "C2/m", "property": "self-trapping of a carrier as a small polaron", "of": {"carrier": "hole"}, "method": {"name": "r²SCAN+rVV10 supercell at one k-point, searched from several distortions in PBEsol, with the carrier's self-interaction avoided by taking its energy from an orbital of the distorted, neutral cell and its forces from a run with a twentieth of it", "program": "VASP 6.6.1, with our DFT code for the permittivities", "known_error": "In 34 cases in oxides and halides, of which only three were free holes, it agreed with measurement on whether a carrier traps itself."}, "notes": ["Only a few of the crystal's bonds and sites were distorted, so a trap elsewhere isn't ruled out.", "The values leave out spin–orbit coupling.", "The remaining notes are on the crystal's structure and ground state.", "Without spin–orbit coupling, the gap in r²SCAN+rVV10 of a compound of Pb, Bi or Po can be far wider than the real one, as it is in PbTe and Bi₂Te₃.", "With spin–orbit coupling a gap in r²SCAN+rVV10 is usually too narrow, so it needn't be nearer the real one than the gap without."], "structure": {"cell": {"a": 13.636, "b": 4.123, "c": 15.429, "beta": 114.09}, "sites": [["Bi", "2a", 0, 0, 0], ["Bi", "4i", 0.3495, 0, 0.1396], ["In", "2d", 0, 0.5, 0.5], ["Sn", "4i", 0.2819, 0, 0.6428], ["Se", "4i", 0.0028, 0, 0.1918], ["Se", "4i", 0.1184, 0, 0.4648], ["Se", "4i", 0.3354, 0, 0.9365], ["Se", "4i", 0.3397, 0, 0.3209]], "relaxed_in": "r²SCAN+rVV10", "starting_structure": "a calculated one from the Open Quantum Materials Database"}, "values": {"trapping_energy_eV": 0.0}, "ground_state": {"method": "r²SCAN+rVV10", "program": "our DFT code", "energy_above_hull_meV_per_atom": 8, "magnetic_order": "none"}, "notes_on_the_results": {"notes": ["The supercell has 70 atoms, and its images lie 12.4 Å apart. In that cell, at one mean-value k-point, away from Γ, VASP relaxed seven starting distortions with PBEsol, in which none bound the hole, and then the likeliest of them with r²SCAN+rVV10. In r²SCAN+rVV10, at that k-point, the undistorted cell's highest filled orbital is 61% on Se, 28% on Sn and 10% on Bi, counting only what lies within spheres about the atoms.", "No self-trapped hole was found. From the likeliest starting structure it spread too far to count as localised in both functionals, even when the forces that it exerts on the atoms were artificially increased. So the trapping energy is given as 0. A large polaron, wider than the cell, isn't ruled out.", "A starting distortion around a single atom was calculated for Se, Sn and Bi, and for no other element. A lower state may have been missed, since the starting structures covered three of the four sites of Se.", "The remaining notes are on the crystal's structure and ground state.", "Spin–orbit coupling takes the ground state's density of states at the Fermi level from 0.00 to 0.03 per eV per atom."]}, "run_times": {"this_property": ["Our DFT code, r²SCAN single point (14 atoms, 36 k-points): 12 s on 4 vCPUs (AMD EPYC).", "Our DFT code, r²SCAN single point (14 atoms, 135 k-points): 10 s on 16 vCPUs (Intel Xeon).", "Our DFT code, r²SCAN single point with band energies, 3 runs (14 atoms, 80 k-points): from 26 s (bands at 10 k-points) to 75 s (bands at 98 k-points) on 4 vCPUs (Intel Xeon), summing to 2.2 min.", "Our DFT code, r²SCAN single point with band energies, 2 runs (14 atoms, 80 k-points): 10 s (bands at 20 k-points) and 15 s (bands at 10 k-points) on 16 vCPUs (AMD EPYC).", "Our DFT code, r²SCAN DFPT Γ-point phonons, permittivity and Born charges with their ground state (14 atoms, 135 k-points, 270-point k-mesh for the density and further k-points of its own for the field's response): 5.9 min on 16 vCPUs (AMD EPYC)."]}}